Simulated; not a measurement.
{"formula": "CaZn2", "space_group": "P6_3/mmc", "property": "relaxed structure and formation energy", "method": {"name": "r²SCAN", "program": "dft", "known_error": "On alloys and other crystals with few anions or none in our tests, it missed measured formation enthalpies by 0.05 eV per atom and volumes by 1.5% on average. Its competing phases and elements may have used one too. Put on one zero, their energies agreed within 0.13 meV per atom in nine of ten, but about one magnetic run in fifty ended in another state."}, "notes": ["A learned potential took the relaxation's first steps, and DFT finished it. No distortion of lower symmetry was looked for, except any that an order of spins or orbitals brings, so the crystal may be unstable against one.", "The hull is built from a list of measured and predicted phases of these elements, in the same method. Most of those were relaxed by a learned potential and then loosely by DFT, which in a few left the potential's cell as it was.", "The states at the Fermi level are averaged over about 0.1 eV.", "A label such as Zn1 counts that element's sites, in the structure's order.", "The formation energy is relative to fcc Ca and hcp Zn.", "A real form can lie above another if it is made at high pressure or temperature. DFT can also misrank two forms, as r²SCAN puts rutile above anatase, and hcp Co above bcc."], "structure": {"cell": {"a": 5.534, "c": 8.808}, "sites": [["Ca", "4f", "1/3", "2/3", 0.0577], ["Zn", "2a", 0, 0, 0], ["Zn", "6h", 0.8351, 0.6702, 0.25]], "relaxed_in": "r²SCAN", "before_relaxation": {"source": "a calculated one from the Materials Project", "space_group": "P6_3/mmc", "cell": {"a": 5.588, "c": 8.684}, "sites": [["Ca", "4f", "1/3", "2/3", 0.0578], ["Zn", "2a", 0, 0, 0], ["Zn", "6h", 0.8344, 0.6688, 0.25]]}}, "values": {"formation_energy_eV_per_atom": -0.296, "energy_above_hull_meV_per_atom": 21, "cohesive_energy_eV_per_atom": 1.97, "band_gap_eV": 0.0, "states_at_fermi_level_per_eV_per_atom": 0.43, "unenhanced_sommerfeld_coefficient_mJ_per_K2_per_mol_of_atoms": 1.02, "density_g_per_cm3": 4.86, "volume_Å3_per_atom": 19.47, "magnetic_order": "none", "dimensions_of_bonding": 3, "is_polar": false, "nearest_neighbours_Å": {"Zn–Zn": 2.71, "Ca–Zn": 3.15}, "neighbours": {"Ca": "12 Zn (3 at 3.15 and 9 at 3.24 Å) and 4 Ca (3 at 3.35 and 1 at 3.39 Å)", "Zn1": "6 Zn at 2.71 Å and 6 Ca at 3.24 Å [icosahedron]", "Zn2": "6 Zn (2 at 2.71, 2 at 2.74 and 2 at 2.80 Å) and 6 Ca (2 at 3.15 and 4 at 3.24 Å) [icosahedron]"}, "lowest_mixture_of_other_formulas": [{"formula": "Ca2Zn3", "space_group": "Immm", "share_of_atoms": 0.625, "formation_energy_eV_per_atom": -0.287, "structure_is_from": "Alexandria"}, {"formula": "Ca2Zn7", "space_group": "R-3m", "share_of_atoms": 0.375, "formation_energy_eV_per_atom": -0.275, "structure_is_from": "Alexandria"}], "energy_above_that_mixture_meV_per_atom": -14}, "measured": ["Measured on CaZn2 (Imma): formation enthalpy -22.5 kcal/mol (298 K)."], "notes_on_the_results": {"notes": ["The crystal lies 21 meV per atom above another structure of this formula, one from the Materials Project in space group Imma. That structure has a formation energy of −0.318 eV per atom and 20.6 Å³ per atom, and is listed with 6 atoms in its primitive cell. On its own mesh of k-points, that structure's gap is zero in r²SCAN. The Materials Project or the COD lists a sample in that space group.", "The relaxed crystal is itself among the listed phases, one from the Materials Project, and the Materials Project or the COD lists a sample in its space group.", "No lower state came from starting with parallel or opposed spins."]}, "run_times": {"relaxation_and_ground_state": ["r²SCAN single point, 10 runs (12 atoms): from 10 s (196 k-points, light settings) to 31 s (196 k-points, spin-polarised, light settings) on 4 vCPUs (AMD EPYC), summing to 3.2 min.", "r²SCAN single point, 2 runs (24 atoms, 96 k-points, spin-polarised, light settings): 23 to 25 s each on 16 vCPUs (AMD EPYC).", "r²SCAN relaxation, 2 runs (12 atoms, 4 steps): 6 s (245 k-points) and 10 s (486 k-points) on 16 vCPUs (AMD EPYC).", "r²SCAN single point with band energies (12 atoms, 245 k-points, bands at 95 k-points): 10 s on 16 vCPUs (AMD EPYC).", "Together these used 32 vCPU-minutes."]}}